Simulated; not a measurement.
{"formula": "C15H10N2OS", "space_group": "P-1", "property": "effective masses", "method": {"name": "r²SCAN+rVV10 without spin–orbit coupling or phonons, as the bare bands' conductivity masses, averaged over each edge's carriers at 300 K", "program": "The DFT code and BoltzTraP2 26.3.1"}, "notes": ["A carrier's mass is the harmonic mean over directions.", "The distance to the next band is the least at one k-point, among the states within 0.1 eV of the edge.", "A density-of-states mass gives the effective density of states at 300 K, and can lie under the conductivity mass where a band isn't parabolic.", "Values are capped at 50 mₑ. A heavier mass is only rough, and the interpolation's noise can make it far too light.", "Coordinates of k are in the reciprocal axes of the conventional cell.", "The remaining notes are on the crystal's structure and ground state.", "In a crystal of molecules, the gap in r²SCAN+rVV10 was typically 35 to 45% narrower than by G₀W₀ in our tests."], "values": {"electron_mass_mₑ": 26, "electron_masses_by_direction_mₑ": {"at 8° from [1−10]": 13, "at 6° from [110]": 31, "at 5° from c": "over 50"}, "electron_density_of_states_mass_mₑ": 15, "effective_density_of_conduction_states_at_300_K_per_cm3": 1.5e+21, "conduction_bottom_at": "near k = (0.12, 0.27, 0.2)", "distance_to_the_next_conduction_band_eV": 0.0, "hole_mass_mₑ": 4.2, "hole_masses_by_direction_mₑ": {"along [1−10]": 1.4, "at 4° from the normal to the ab plane": "over 50", "at 10° from [110]": "over 50"}, "hole_density_of_states_mass_mₑ": 8.4, "effective_density_of_valence_states_at_300_K_per_cm3": 6.1e+20, "valence_top_at": "zone-boundary point k = (0.5, 0.5, 0.5)", "distance_to_the_next_valence_band_eV": 0.34}, "structure": {"cell": {"a": 6.918, "b": 8.07, "c": 11.406, "alpha": 87.11, "beta": 77.39, "gamma": 72.16}, "sites": [["C", "2i", 0.0279, 0.2391, 0.4673], ["C", "2i", 0.0494, 0.5453, 0.6831], ["C", "2i", 0.0886, 0.3544, 0.3838], ["C", "2i", 0.1236, 0.0888, 0.8055], ["C", "2i", 0.1122, 0.7732, 0.0408], ["C", "2i", 0.1709, 0.7766, 0.5168], ["C", "2i", 0.1983, 0.6668, 0.9375], ["C", "2i", 0.235, 0.8495, 0.0914], ["C", "2i", 0.2497, 0.5588, 0.6671], ["C", "2i", 0.3194, 0.0381, 0.725], ["C", "2i", 0.3094, 0.6755, 0.5833], ["C", "2i", 0.4063, 0.6401, 0.8857], ["C", "2i", 0.4005, 0.4453, 0.7367], ["C", "2i", 0.4444, 0.8213, 0.0384], ["C", "2i", 0.4728, 0.2814, 0.0641], ["H", "2i", 0.0004, 0.4556, 0.7485], ["H", "2i", 0.137, 0.1602, 0.5183], ["H", "2i", 0.1005, 0.6099, 0.9016], ["H", "2i", 0.2436, 0.3663, 0.3692], ["H", "2i", 0.2193, 0.8679, 0.453], ["H", "2i", 0.3219, 0.3775, 0.8077], ["H", "2i", 0.3105, 0.3064, 0.1077], ["H", "2i", 0.4641, 0.6884, 0.5703], ["H", "2i", 0.4579, 0.1236, 0.9241], ["H", "2i", 0.4759, 0.6518, 0.3225], ["O", "2i", 0.4891, 0.462, 0.2124], ["N", "2i", 0.0903, 0.1893, 0.8991], ["N", "2i", 0.4805, 0.0036, 0.6599], ["S", "2i", 0.0868, 0.9704, 0.218]], "relaxed_in": "r²SCAN+rVV10", "starting_structure": "a measured one from the Crystallography Open Database"}, "ground_state": {"method": "r²SCAN+rVV10", "program": "dft", "energy_above_hull_meV_per_atom": 271, "magnetic_order": "none"}, "notes_on_the_results": {"notes": ["The conduction band comes within 0.02 eV of its bottom at a point near k = (0.2, 0.25, 0.5) too.", "Electrons, whose edge lies at a point near k = (0.12, 0.27, 0.2): 13.2 mₑ at 8° from [1−10], 31.0 at 6° from [110] and 100 at 5° from c, with a harmonic mean of 25.5. Their band comes within 0.02 eV of that edge at a point near k = (0.2, 0.25, 0.5), where the gap counts as direct. Their density-of-states mass, with all bands and valleys, is 15.0 mₑ. At the edge's own wavevector, the next band lies 0.12 eV higher. Among the states within 0.1 eV of the edge, that vertical distance falls to zero.", "The valence band comes within 0.02 eV of its top at a point near k = (0.2, 0.25, 0.5) too.", "Holes, whose edge lies at the zone-boundary point k = (0.5, 0.5, 0.5): 1.41 mₑ along [1−10], 170 at 4° from the normal to the ab plane and 300 at 10° from [110], with a harmonic mean of 4.18. Their band comes within 0.02 eV of that edge at a point near k = (0.2, 0.25, 0.5), where the gap counts as direct. Their density-of-states mass, with all bands and valleys, is 8.42 mₑ. At the edge's own wavevector, the next band lies 0.49 eV lower. Among the states within 0.1 eV of the edge, that vertical distance falls to about 0.34 eV.", "The remaining notes are on the crystal's structure and ground state.", "Its volume ends 7% smaller than in the measured structure from which it began. The calculation leaves out thermal and zero-point expansion."], "on_the_method": {"known_error": "We have no test on crystals of molecules or on bands as narrow as its electrons' and holes', whose masses depend strongly on the functional, and whose real carriers often hop as small polarons."}}, "run_times": {"this_property": ["r²SCAN+rVV10 single point with band energies, 6 runs (58 atoms, 18 k-points): from 13 s (bands at 1 k-point) to 1.8 min (bands at 320 k-points) on 16 vCPUs, summing to 4.8 min.", "BoltzTraP2, band interpolation and Boltzmann transport (58 atoms, 4 bands, 385 irreducible k-points): 4 s on 4 vCPUs (AMD EPYC).", "Together these used 76 vCPU-minutes."]}}